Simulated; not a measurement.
{"formula": "Ti6Sn2N", "space_group": "P-3m1", "property": "Mössbauer parameters", "of": {"nucleus": "119Sn"}, "method": {"name": "r²SCAN", "program": "dft", "known_error": "In our tests its isomer shifts missed 27 measured ones by 0.12 mm/s on average, and its splittings were typically a quarter off, and too large for tin(II)."}, "notes": ["The parameters are for atoms at rest. Velocities are for the γ ray of 23.87 keV. The splitting has the sign of eQVzz, for the excited level's tabulated quadrupole moment Q of −132 mb (Stone, IAEA, INDC(NDS)-0833, 2021).", "The hyperfine field rests on the calculated magnetic order, leaves out its orbital and dipolar parts, and isn't given as a value. At Sb in Pd₂MnSb it was 15% too large (Phys. Rev. C 13, OSTI 7362589).", "The isomer shift is against CaSnO₃ or SnO₂, from the density at the nucleus by a straight line that is fitted to the measured shifts of 27 sites. How well it ranks similar crystals hasn't been tested.", "Spin–orbit coupling is left out, which can move the gradients at and beside Sn. In our tests it moved some heavy elements' by next to nothing, and Bi's in Bi₂Se₃ by over half.", "The gradients are those of the magnetic state, whose order, uneven filling of the orbitals or slight distortion can give a site a gradient or an asymmetry that the structure's symmetry forbids."], "caution": "The crystal's structure or ground state is in some doubt; see the notes after the results.", "structure": {"cell": {"a": 5.913, "c": 4.803}, "sites": [["Ti", "6i", 0.1627, 0.8373, 0.2574], ["Sn", "2d", "1/3", "2/3", 0.7564], ["N", "1a", 0, 0, 0]], "relaxed_in": "r²SCAN", "starting_structure": "a calculated one from the Open Quantum Materials Database"}, "values": {"sites": {"Sn": {"isomer_shift_mm_per_s": 1.49, "quadrupole_splitting_mm_per_s": -0.06, "Vzz_1e21_V_per_m2": 0.72, "asymmetry": 0, "Vzz_axis": "along c", "contact_hyperfine_field_T": null}}}, "ground_state": {"method": "r²SCAN", "program": "dft", "energy_above_hull_meV_per_atom": 0, "magnetic_order": "antiferromagnetic", "kind_of_order_is_decided_in_this_method": false}, "notes_on_the_results": {"notes": ["At Sn the calculation gives a contact hyperfine field of size 5.1 T.", "By Löwdin's projections, Sn's valence shell holds 1.37 s and 3.43 p electrons, of which the p orbital along the axis of Vzz holds 1.16 electrons, and the two across it 1.13 each on average. These counts move charge from anions to cations, so they compare only between sites with like neighbours, and to about 0.03 electron. In our tests an imbalance of under 0.2 electron followed the gradient poorly. In a few test crystals an s electron was worth about +3.6 mm/s of shift, and a p electron −0.4.", "The remaining notes are on the crystal's structure and ground state.", "The magnetic order is undecided, since the lowest states are too close to rank with confidence. Only some starts reach its moments, and DFT often gives such a metal moments that the real one lacks, so this one's may not be real."]}, "run_times": {"this_property": ["r²SCAN single point with electric field gradients, 2 runs (18 atoms, spin-polarised): 24 s (375 k-points) and 45 s (847 k-points) on 16 vCPUs (AMD EPYC).", "r²SCAN single point (18 atoms, 450 k-points, spin-polarised): 55 s on 16 vCPUs (AMD EPYC).", "Together these used 33 vCPU-minutes."]}}